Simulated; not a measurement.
{"formula": "Ag2CdSnS4", "space_group": "I-42m", "property": "dielectric response", "method": {"name": "r²SCAN perturbation theory for the field, and r²SCAN+rVV10 finite displacements for the vibrations, at 0 K", "program": "dft"}, "notes": ["In our tests on crystals that have gaps under 1.5 eV and no Pb or Bi, the electronic permittivity was up to 40% off.", "The indices and the reflectance, at normal incidence, hold well below the gap and above the vibrations, and the polarisability is by Clausius and Mossotti's relation. A single permittivity is a mean over directions, and the single index and the reflectance follow from the mean electronic permittivity. The principal indices are listed lowest first, and the birefringence is their spread.", "Tensors have x along a and y in the plane of a and b, and a Born tensor is that of the atom at its site's listed position, with a row for each direction of the field.", "The listed frequencies are harmonic, at Γ and transverse, with each degenerate set given once. Stability away from Γ wasn't calculated.", "The static permittivity is for a cell that keeps its shape, so it leaves out any part from a piezoelectric strain.", "The values leave out spin–orbit coupling.", "The remaining notes are on the crystal's structure and ground state.", "r²SCAN+rVV10 puts Cu's and Ag's filled d levels too high, so such a compound's gap is typically 0.6 to 1.1 eV too narrow, and can close."], "caution": "Some of these results are doubtful; see the notes after them.", "structure": {"cell": {"a": 5.705, "c": 11.887}, "sites": [["Ag", "4d", 0, 0.5, 0.25], ["Cd", "2a", 0, 0, 0], ["Sn", "2b", 0, 0, 0.5], ["S", "8i", 0.24, 0.24, 0.3784]], "relaxed_in": "r²SCAN+rVV10", "starting_structure": "a calculated one from the Alexandria database"}, "values": {"static_permittivity": 9.82, "electronic_permittivity": 6.94, "ionic_permittivity": 2.88, "refractive_index": 2.63, "principal_refractive_indices": [2.616, 2.616, 2.671], "birefringence": 0.055, "reflectance_below_the_gap": 0.202, "electronic_polarisability_Å3_per_formula_unit": 30.7, "static_permittivity_tensor": [[10.2, 0, 0], [0, 10.2, 0], [0, 0, 9.03]], "electronic_permittivity_tensor": [[6.84, 0, 0], [0, 6.84, 0], [0, 0, 7.13]], "born_charges_e": [{"site": "Ag", "mean": 1.13, "tensor": [[1.1, -0.11, 0], [0.11, 1.1, 0], [0, 0, 1.19]]}, {"site": "Cd", "mean": 2.27, "tensor": [[2.57, 0, 0], [0, 2.57, 0], [0, 0, 1.67]]}, {"site": "Sn", "mean": 3.11, "tensor": [[3.18, 0, 0], [0, 3.18, 0], [0, 0, 2.97]]}, {"site": "S", "mean": -1.91, "tensor": [[-1.99, -0.68, 0.18], [-0.68, -1.99, 0.18], [0.25, 0.25, -1.75]]}], "infrared_active_frequencies_cm-1": [31, 57, 65, 124, 127, 201, 253, 258, 329, 342], "permittivity_that_each_adds": [0.06, 0.04, 0.01, 0.12, 0.25, 1.08, 0.33, 0.34, 0.49, 0.17], "other_optical_frequencies_cm-1": [42, 234, 265, 272, 328], "highest_polar_longitudinal_frequency_cm-1": 357}, "ground_state": {"method": "r²SCAN+rVV10", "program": "dft", "energy_above_hull_meV_per_atom": 13, "magnetic_order": "none"}, "notes_on_the_results": {"notes": ["The least direct gap is only 0.61 eV in r²SCAN, whose gaps are usually too narrow, so the electronic permittivity and the figures that follow from it may be too large. In our tests r²SCAN's ε∞ was 7% above measurement in GaAs, but 29% in Cu₂O, whose band edge has d states.", "Of the 2.88 that the ions add to the mean permittivity, 1.08 comes from the vibration at 201 cm⁻¹ (kinetic energy 81% S and 12% Ag), 0.49 from that at 329 cm⁻¹ (81% S and 19% Sn) and 0.34 from that at 258 cm⁻¹ (78% S and 15% Cd). The lowest vibration that adds 0.1 or more is at 124 cm⁻¹ (60% Ag and 23% Sn), and adds 0.12. The polar vibrations' mean frequency, weighted by what each adds and taken over inverse squares, is 203 cm⁻¹. That leaves out those under 65 cm⁻¹, which together add only 0.10.", "The lowest optical vibration's kinetic energy is 48% Ag, 32% Cd and 12% S, and the highest one's 80% S and 20% Sn.", "The remaining notes are on the crystal's structure and ground state.", "Another structure of this formula, one from OQMD in space group Pc, lies 7 meV per atom below the crystal."], "on_the_method": {"known_error": "In our tests against measurements, in r²SCAN, electronic permittivities over 5, in transition metals' compounds, were typically 16% too high (12 crystals), and static ones under 20 in those compounds were 13% off (10, mostly measured at room temperature)."}}, "run_times": {"this_property": ["r²SCAN+rVV10 finite-difference Γ-point phonons with their ground state (8 atoms, 200 k-points): 66 s on 16 vCPUs (AMD EPYC).", "r²SCAN DFPT permittivity and Born charges with their ground state (8 atoms, 200 k-points, 600-point k-mesh for the density and further k-points of its own for the field's response): 33 s on 16 vCPUs (AMD EPYC).", "Together these used 26 vCPU-minutes."]}}